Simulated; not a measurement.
{"molecule": "SiFCl2I", "what": "The cross section and rate for the ionisation of dichlorofluoroiodosilane by electrons, with its polarisability, in the gas", "formula": "Cl2FISi", "about": "Each species is calculated as one molecule in vacuum, in its lowest form found. Molecules are chosen to fill series, and some have never been made.", "series": ["The ions of SiCl2IX, in the gas", "The ions of SiFIX2, in the gas", "The ions of SiFCl2X, in the gas", "The ions of SiFClₙI, in the gas"], "method": {"structure": "The lowest form found of the neutral, a singlet, from starts that the learned potential OrbMol-v2 proposed. It was relaxed in ωB97X-D3(BJ), in PySCF.", "cross_section": "The binary-encounter-Bethe (BEB) model of Kim and Rudd (Phys. Rev. A 50, 3954), a formula with no fitted constant, on the binding and kinetic energies of Hartree–Fock orbitals from PySCF 2.15.1. Those are in def2-TZVP. The level with the largest share (92%) of the orbital that ωB97X-D3(BJ)'s ion lacks is moved to ωB97M-V's vertical ionisation energy, as is any that lies above that, and the others keep Hartree–Fock's energies, which are often too deep. The rates depend strongly on those levels, so they're rougher than the peak. It's the total over all the ions that a collision gives, but leaves out excitation followed by autoionisation. Orbitals of like energies are listed together. Atoms beyond Ne have that basis uncontracted, and SBKJC core potentials, after Huo and Kim (Chem. Phys. Lett. 319, 576). Ionisation from those cores is left out.", "on_G₀W₀'s_levels": "The same sum, on ωB97X-D3(BJ)'s orbitals in that basis, with their binding energies from PySCF's G₀W₀ (density-fitted, by analytic continuation), and with no level moved. Each estimates a band of the photoelectron spectrum, without spin–orbit coupling, though beyond about 20 eV a real band often breaks up into satellites. Levels that DFT puts deeper than 40 eV only keep DFT's energies, and are marked so. A level's make-up is Löwdin's, in the free atoms' orbitals.", "dipole_and_polarisability": "ωB97M-V without its VV10 term, in PySCF, with all electrons in x2c-TZVPPall and diffuse functions. The polarisability is the electronic part alone, from the dipole in small static fields."}, "checks_against_measurements": ["On 13 measured peak cross sections of main-group molecules (etchants, CO2 and halides of Si, Ga, Ge and Sn), BEB on Hartree–Fock's levels is off by a mean of 1.54 Å² (20.6%), and it misses the limits that were set beforehand (20% in values, 50% in their differences, and 85% of those with the right sign). Its mean signed error is -9.8%, and its largest is 3.71 Å². Its differences between related molecules are 38% off, and 10 of the 11 that are clearly not zero have the right sign. On those 13, BEB on G₀W₀'s levels is off by 22.7%, and misses the limits too. On 7 more (alcohols, oxides of nitrogen and C2H2), which are too few to judge, the two are off by 12.5% and 20.6%, or 16.1% and 19.5% with a rough value for SiMe4.", "The rates, and the cross sections away from the peak, aren't checked.", "On 240 measured photoelectron bands up to 20 eV, of 50 small closed-shell molecules with no metal (matched in order), G₀W₀ is off by a mean of 0.24 eV (1.6%) and at most 1.0 eV, which passes the limit of 3% that was set beforehand. On 58 measured first bands of closed shells, many with heavy atoms, G₀W₀ is off by a mean of 0.15 eV (1.3%) and at most 0.5 eV, which passes the limit of 3% that was set beforehand. Radicals' aren't checked.", "On 16 measured polarisabilities (of hydrides, halides, three metallocenes and OsO4), ωB97M-V is off by a mean of 0.31 Å³ (3.6%), which passes the limit of 6% that was set beforehand, as do its trends. It had no case like this one, so this counts as unchecked."], "vertical_ionisation_energy_eV": {"ωB97M-V": 10.26, "PBE0-D3(BJ)": 10.19, "r²SCAN-D4": 10.07, "B2GP-PLYP-D3(BJ)": 10.28, "CCSD(T)": 10.35}, "Hartree–Fock_orbitals_[binding_eV,kinetic_eV,electrons]": [[11.0, 14.4, 4, "moved to the ionisation energy"], [12.8, 20.7, 2], [13.2, 24.9, 2], [13.6, 23.8, 2], [14.1, 24.0, 2], [14.8, 21.6, 2], [15.6, 28.1, 2], [17.8, 30.6, 2], [19.2, 75.9, 4], [21.4, 64.5, 2], [25.5, 11.0, 2], [30.5, 14.9, 2], [31.3, 13.7, 2], [44.3, 102.1, 2], [716.3, 1013.4, 2]], "BEB_cross_section_Å²": {"12 eV": 0.649, "15 eV": 2.19, "20 eV": 5.42, "30 eV": 9.82, "50 eV": 13.2, "70 eV": 13.8, "100 eV": 13.2, "200 eV": 10.3, "500 eV": 5.94, "1000 eV": 3.58}, "its_peak": {"eV": 70, "Å²": 13.8}, "BEB_rate_coefficient_for_Maxwellian_electrons_m³_per_s": {"kT = 2 eV": {"value": 3.5e-16, "with_the_methods'_highest_and_lowest_ionisation_energies": [3.4e-16, 3.9e-16]}, "kT = 3 eV": {"value": 3e-15, "with_the_methods'_highest_and_lowest_ionisation_energies": [2.9e-15, 3.2e-15]}, "kT = 5 eV": {"value": 1.9e-14, "with_the_methods'_highest_and_lowest_ionisation_energies": [1.9e-14, 2e-14]}, "kT = 10 eV": {"value": 9.9e-14, "with_the_methods'_highest_and_lowest_ionisation_energies": [9.8e-14, 1e-13]}}, "on_G₀W₀'s_levels": {"G₀W₀_levels_[binding_eV,kinetic_eV,electrons,make-up]": [[10.6, 15.3, 4, "90% I 5p"], [12.3, 22.2, 2, "48% Cl 3p, 42% I 5p"], [12.5, 25.9, 2, "96% Cl 3p"], [12.9, 24.4, 2, "92% Cl 3p"], [13.3, 25.8, 2, "86% Cl 3p"], [14.0, 27.0, 2, "56% Cl 3p"], [14.6, 37.5, 2, "68% Cl 3p, 21% F 2p"], [16.7, 55.8, 4, "56% F 2p, 22% Cl 3p"], [16.9, 64.6, 2, "71% F 2p"], [19.2, 53.1, 2, "53% F 2p"], [22.1, 10.9, 2, "78% I 5s"], [25.9, 15.1, 2, "84% Cl 3s"], [26.6, 13.9, 2, "76% Cl 3s"], [38.0, 102.1, 2, "85% F 2s"], [674.5, 1012.8, 2, "100% F 1s", "DFT's"]], "BEB_cross_section_Å²": {"12 eV": 0.45, "15 eV": 2.27, "20 eV": 5.77, "30 eV": 10.6, "50 eV": 14.2, "70 eV": 14.8, "100 eV": 14.2, "200 eV": 11.1, "500 eV": 6.39, "1000 eV": 3.85}, "its_peak": {"eV": 69, "Å²": 14.8}, "BEB_rate_coefficient_for_Maxwellian_electrons_m³_per_s": {"kT = 2 eV": 3.2e-16, "kT = 3 eV": 2.9e-15, "kT = 5 eV": 2e-14, "kT = 10 eV": 1.1e-13}, "agreement": "Its first level, at 10.60 eV, is 1% above ωB97M-V's vertical ionisation energy without its spin–orbit shift. Its peak is 8% above that on Hartree–Fock's levels, and its rate at kT = 3 eV is 1% below theirs."}, "in_ωB97M-V": {"dipole_moment_D": 0.82, "mean_polarisability_Å³": 12.5}, "atoms_in_ωB97X-D3(BJ)_Å": "Si 0.000 0.000 0.000; F -0.143 1.167 -1.059; Cl -1.113 0.480 1.612; Cl 1.943 -0.134 0.524; I -0.758 -2.031 -0.984", "run_times": ["ωB97X-D3(BJ) relaxations of a neutral species, with its vibrations, and its single points in four functionals and with spin–orbit coupling, and its ions at that structure, its Hartree–Fock orbitals and its dipole in small fields, in PySCF (5 atoms): 543 s on 4 vCPUs (AMD EPYC).", "ωB97X-D3(BJ) single points of a neutral and its cation, with the neutral's Hartree–Fock orbitals and G0W0 levels, in PySCF (5 atoms): 77 s on 4 vCPUs (AMD EPYC)."]}